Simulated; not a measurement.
{"formula": "BaSrAg2Te2F2", "space_group": "P4mm", "property": "point defect", "of": {"defect": "Ba on Sr's site"}, "method": {"name": "r²SCAN supercell at one k-point, searched from several starting structures in PBEsol, corrected for its size, and set against HSE06's band edges", "program": "VASP 6.6.1, with our DFT code for the band edges and the permittivity, and pydefect 0.10.1 for the correction"}, "notes": ["Charges from +2 to −2 were calculated, in a supercell of 48 atoms whose images lie 9.9 Å apart. There, at one mean-value k-point, away from Γ, VASP relaxed 15 defect structures with PBEsol, and then, with r²SCAN, the best at each charge that the defect held. A relaxation stops, often at its first step in the second functional, once it is predicted to gain under 4 meV more in the first or 8 meV in the second, and that gain is counted. One that runs out of steps may have up to 50 meV left. The size correction (after Kumagai and Oba) uses a static permittivity of 13.2 to 13.9 by axis.", "F₂ is taken as no richer than at 1000 K and 1 bar, and all else is at 0 K.", "An electron that might trap itself beside it wasn't sought. Only the nearest neighbours are listed, so longer bonds may be left out.", "The remaining notes are on the crystal's structure and ground state.", "r²SCAN puts Cu's and Ag's filled d levels too high, so such a compound's gap is typically 0.6 to 1.1 eV too narrow, and can close.", "With spin–orbit coupling a gap in r²SCAN is usually too narrow, so it needn't be nearer the real one than the gap without."], "structure": {"cell": {"a": 4.439, "c": 9.715}, "sites": [["Ag", "2c", 0.5, 0, 0], ["Ba", "1a", 0, 0, 0.3634], ["Sr", "1b", 0.5, 0.5, 0.6436], ["Te", "1a", 0, 0, 0.8091], ["Te", "1b", 0.5, 0.5, 0.1925], ["F", "2c", 0.5, 0, 0.5159]], "relaxed_in": "r²SCAN", "starting_structure": "a calculated one from the Open Quantum Materials Database"}, "values": {"host_band_gap_eV": 2.29, "stable_charges": [0], "transition_levels": [], "formation_energy_with_fermi_level_at_valence_band_top_eV": {"0": 0.07, "-1": 2.81, "-2": 5.17}, "formation_energy_with_fermi_level_in_mid_gap_eV": 0.07, "growth_for_these_energies": {"favours_the_defect": "most", "chemical_potentials_from_elements_at_0_K_eV": {"Ba": -3.81, "Sr": -3.64}, "in_equilibrium_with": ["the phases into which the crystal would decompose, in its place", "solid BaAgTeF from the Materials Project", "solid SrAgTeF from the Materials Project"]}}, "ground_state": {"method": "r²SCAN", "program": "our DFT code", "energy_above_hull_meV_per_atom": 7, "magnetic_order": "none"}, "notes_on_the_results": {"notes": ["Aligned by the mean electrostatic potential, HSE06's valence-band top lies 0.32 eV below r²SCAN's, and its conduction-band bottom 0.07 eV above r²SCAN's, whose gap is 1.90 eV with the supercell's settings. These values leave out spin–orbit coupling, which narrows the ground state's gap by 0.20 eV. Unless it is said below, a deep level stays put while those edges move, so its depth changes by that edge's shift.", "The defect is neutral at every Fermi level, with no level in the gap. No negative state was found to be stable in the gap (though the crossing (0/−1) lies only 0.45 eV inside the conduction band).", "At a charge of 0, it has 4 F at 2.72 Å and 4 Te at 3.53 Å, where Sr had 4 F at 2.54 Å and 4 Te at 3.53 Å.", "At a charge of −2 it or the atoms near it can rearrange, but the best such structure that was found misses being stable by 0.53 eV where it comes nearest: it has 4 F at 2.61 to 2.77 Å and 4 Te at 3.59 to 3.66 Å, where Sr had 4 F at 2.54 Å and 4 Te at 3.53 Å, and one Ag atom has moved 1.0 Å towards the defect's site.", "These energies put the crystal 7 meV per atom above its competing phases of other formulas, which is within the functional's error, so it is taken as level with them, which narrows the chemical potentials' range or fixes them."], "on_the_method": {"known_error": "This sort of defect wasn't checked systematically, but donors' levels deeper than 0.1 eV were 0.4 eV from measured ones on average, and anion vacancies' 0.6 eV; formation energies were 0.5 eV off for Schottky and Frenkel pairs, nearly all in halides, and a like calculation of neutral oxygen vacancies was 0.8 eV off."}}, "run_times": {"this_property": ["Our DFT code, r²SCAN single point (8 atoms, 75 k-points): 8 s on 4 vCPUs (AMD EPYC).", "Our DFT code, HSE06 single point with band energies (8 atoms, 75 k-points, bands at 1 k-point): 39 s on 16 vCPUs (AMD EPYC).", "Our DFT code, r²SCAN single point with band energies (8 atoms, 147 k-points, bands at 4 k-points): 11 s on 4 vCPUs (AMD EPYC).", "Our DFT code, r²SCAN DFPT Γ-point phonons, permittivity and Born charges with their ground state (8 atoms, 72 k-points, 200-point k-mesh for the density and further k-points of its own for the field's response): 34 s on 16 vCPUs (AMD EPYC).", "pydefect, finite-size charge corrections, 14 runs: 2 to 3 s each on 4 vCPUs, summing to 32 s.", "Its runs, timed or not, include those on the perfect crystal, and any on an element, but not those behind its hull of competing phases."]}}